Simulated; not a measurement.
{"formula": "HfTe2", "space_group": "P-3m1", "property": "dilute substitutional solute", "of": {"solute": "Si"}, "method": {"name": "r²SCAN+rVV10 supercell, relaxed in a fixed cell and corrected for its strain", "program": "dft", "known_error": "In pure non-magnetic metals, plain r²SCAN missed 22 measured heats of solution by 0.13 eV on average and up to 0.5, 32 changes of volume by 0.6 Å³ and up to 3.8, with transition metals' the worst, and 18 bindings with a vacancy by 0.07 eV and up to 0.2, and all three heats at saturation were 0.3 to 0.7 eV too high; no compound was checked."}, "notes": ["One atom of Si took the place of one of Hf or Te in a supercell of 54 atoms that repeats every 11.9 Å, and the atoms were relaxed in the fixed cell. Each of two unlike sites was calculated.", "The values leave out spin–orbit coupling."], "values": {"replaces": "Hf", "heat_of_solution_from_its_element_eV": 0.65, "chemical_potential_of_the_replaced_atom_for_that_heat_from_its_element_eV": -2.89, "heat_of_solution_at_saturation_eV": 0.85, "change_of_volume_Å3_per_solute_atom": -1.6}, "structure": {"cell": {"a": 3.977, "c": 6.758}, "sites": [["Hf", "1a", 0, 0, 0], ["Te", "2d", "1/3", "2/3", 0.2579]], "relaxed_in": "r²SCAN+rVV10", "starting_structure": "a calculated one from the Materials Project"}, "ground_state": {"method": "r²SCAN+rVV10", "program": "dft", "energy_above_hull_meV_per_atom": 0, "magnetic_order": "none"}, "notes_on_the_results": {"notes": ["Its heat of solution on Hf is 0.65 eV, counted from Si (space group Fd-3m). That is for the growth of the host that favours the solute most, with a chemical potential, counted from the element at 0 K, of −2.89 eV for Hf, in equilibrium with solid HfTe₅ from the Materials Project. The heat would be 1.87 eV on Te, in the growth that favours each. So those differences needn't be site preferences. The Si prefers the site of Hf to that of Te by 2.48 eV where the host is grown poorest in Hf, and the site of Te to that of Hf by 1.29 eV where it is poorest in Te. At saturation the heat on Hf is 0.85 eV, with chemical potentials, counted from the elements at 0 K, of −0.20 eV for Si and −2.89 eV for Hf, in equilibrium with solid HfTe₅ from the Materials Project and solid Si₂Te₃ from our own calculations. That heat depends on how stable solid Si₂Te₃ really is, for which only a predicted structure was used. The higher the heat at saturation, the less dissolves.", "With the Si on Hf, relaxing moves the nearest atoms: 6 Te by 0.11 Å inwards. The Si stays on the site, and as nearest neighbours has 6 Te at 2.77 Å. By the cell's stress and the host's bulk modulus, each atom of Si would shrink the crystal by 1.6 Å³, or 5% of a mean atom's volume. This state has no moments, and no run started with one on the solute.", "On Te the Si would change the volume by −9.6 Å³, and has 3 Hf at 2.62 Å.", "No site between the atoms was calculated. Each cell was relaxed again after the Si had been pushed 0.3 Å off its place, so that no symmetry could hold it. That gained no more than 0.02 eV. A lower form may still have been missed. Zero-point motion and the entropy of vibrations are left out.", "The remaining notes are on the crystal's structure and ground state.", "Spin–orbit coupling takes the ground state's density of states at the Fermi level from 0.12 to 0.21 per eV per atom."]}, "run_times": {"this_property": ["Choice of a supercell: 3 s on 16 vCPUs (Intel Xeon).", "r²SCAN+rVV10 single point (3 atoms, 2,250 k-points): 9 s on 4 vCPUs (AMD EPYC 9R45).", "r²SCAN+rVV10 single point, 2 runs (3 atoms, 2,250 k-points): 16 s each on 4 vCPUs (AMD EPYC).", "r²SCAN+rVV10 single point, 2 runs (54 atoms, 5×5×5 k-mesh): 81 s to 2.3 min each on 16 vCPUs (AMD EPYC).", "r²SCAN+rVV10 relaxation in a fixed cell, 6 runs (54 atoms, 18 k-points): from 45 s (6 steps) to 3.1 min (7 steps) on 16 vCPUs (AMD EPYC), summing to 10 min.", "Together these used 3.7 vCPU-hours.", "Its runs, timed or not, include those on the perfect crystal, but not any shared ones behind its elements' energies and its competing phases."]}}